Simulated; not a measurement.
{"reaction": "[MoO₄]²⁻ + H₃PO₄ ⇌ [MoO₃(HPO₄)]²⁻ + H₂O", "what": "Exchange of hydroxide, oxide or water for H₃PO₄, to give Mo(VI) with 1 × phosphate, at a net charge of −2", "ligand": {"name": "phosphate", "as_a_neutral_molecule": "H₃PO₄", "SMILES_without_its_movable_protons,_and_with_its_donors_numbered": "[O-:1]P([O-:2])([O-:3])=[O:4]"}, "about": "An equilibrium in water at 25 °C and infinite dilution, of the sort that decides what wet etches, cleans and polishes dissolve and keep in solution. A complex here has one central atom, and is given in its lowest form found, with whatever number of bound waters that has. Ions and ligands are crossed to fill series, so many of these species would really precipitate, polymerise or react further, or form too slowly to be seen, and none of that is considered.", "series": ["Exchange of hydroxide, oxide or water for H₃PO₄, to give M(VI) with 1 × phosphate, at a net charge of −2", "Exchange of hydroxide, oxide or water for L, with a charge of 0, to give Mo(VI) with 1 × L, at a net charge of −2", "Exchange of hydroxide, oxide or water for H₃PO₄, to give Mo(VI) with n × phosphate, at a net charge of −2", "Exchange of hydroxide, oxide or water for H₃PO₄, to give Mo(VI) with 1 × phosphate, at a net charge of q"], "method": {"solvent": "There are two models of the water, both inside a continuum. The fuller one gives each solute 12 explicit outer waters, beyond any that are bound to its centre. The other has no outer waters. The continuum has no hydrogen bonds, and hydrates small or highly charged ions too weakly, so without outer waters a reaction that neutralises charge is often too favourable by many powers of ten.", "structures": "The learned potential OrbMol-v2, with a cheap continuum and corrections from DFT, searched the number of bound waters, the donors, the protons' places, the shape and the conformation. The lowest forms were then relaxed in B3LYP-D4 by PySCF, in C-PCM water with SMD's radii, with def2-SVP on H to F, def2-TZVP on heavier atoms (less the main groups' f functions), and diffuse functions on N, chalcogens and halogens. They were ranked by their free energy in ωB97M-V, the main method, less 8 kJ/mol for each bound water, which is our estimate of its gain from outer waters. The lowest was given outer waters, as were any close second and any likely form with one or two more bound waters, which may last only among outer ones. The lowest of those was then taken, by that method and the potential's vibrations, or by DFT's own where those were in doubt. It's used in every method. The model with no outer waters uses the form from which that cluster was begun, which needn't be its own lowest. Except under its clusters, a species is described below as it is with no outer waters.", "outer_waters": "The learned potential searched about 250 arrangements of the outer waters on that form, and B3LYP-D4 relaxed the whole of the likeliest cluster in which the solute keeps its protons and ligands. Its vibrations are from one-sided differences of DFT's forces, less the potential's estimate of their anharmonic error. A solute X has the chemical potential of X(H₂O)₁₂, less that of (H₂O)₁₂ at a twelfth of the liquid's concentration. One minimum so stands for the liquid's many arrangements. Bound waters may come off as it relaxes, which leaves more than 12 outer ones, and those further ones are subtracted at water's own chemical potential. The solute's conformation isn't searched again among the waters, so it may keep an inner hydrogen bond that they would really open. A free ligand, or an ion with only water's ligands, usually has the mean of two or three independent searches. Any CCSD(T) value with outer waters is ωB97M-V's, plus what CCSD(T) changes in the reaction without them, in which each proton is for this counted as H₃O⁺ less H₂O. There is none if a species has another form among the waters.", "free_energies": "All methods share the terms for nuclear motion: a rigid rotor with B3LYP-D4's unscaled harmonic vibrations, from differences of its forces, with Grimme's free-rotor entropy for modes under about 100 cm⁻¹. Small imaginary wavenumbers, which waters' nearly free turns often give, count as real. The terms include the spin's multiplicity and the symmetry number, which for a complex and its clusters is that of its donors on the nearest ideal polyhedron, halved if it's chiral and its ligand isn't. A linear complex has the whole molecule's, if that is larger. Other forms, conformers and orbital degeneracy aren't counted. Solutes are at 1 mol/L, and water is the pure liquid.", "stand_ins": "So it searched again, with a closed-shell element standing in for the centre, for the forms and outer waters of [MoO₄]²⁻, and for the forms and outer waters of [MoO₃(HPO₄)]²⁻. DFT relaxed both results with the real element, and the second was taken if it was clearly lower or a new form.", "energies": "Final energies are single points by PySCF, in the def2-TZVPD basis with density fitting, in SMD's continuum of water at 25 °C, with SMD18's radii for Br and I and at least 2 Å for each metal. Elements past Kr have def2's scalar-relativistic core potentials, and there is no other relativity, no spin–orbit coupling and no counterpoise correction. The second continuum is C-PCM, with 1.2 times the van der Waals radii (1.32 Å for H, and at least 2.4 Å for metals) and no surface tensions. The values in a vacuum are on the same structures. There most ions with two or more negative charges don't bind their last electrons, which only the basis holds in. CCSD(T) is a composite estimate of its basis limit in a vacuum, with ωB97M-V's solvation energy added: Hartree–Fock in quadruple zeta, MP2's correlation extrapolated from triple and quadruple zeta (both by PySCF), and Psi4's DLPNO-CCSD(T) less its local MP2 in triple zeta, with its normal cut-offs, but for a tight one on pairs and looser ones on triples. The bases are jun-cc-pV(n+d)Z for H, B to F and Al to Cl, cc-pwCVnZ for the d block, and aug-cc-pwCVnZ less its highest diffuse shell for the heavier p block, with core potentials from Cu on. The d block's outer cores and the heavier p block's d shells are correlated, and other cores are frozen. On 14 small reactions of ours, the local approximation was 0.014 eV (0.6% of their mean size) from canonical CCSD(T) on average, and at most 0.04 eV (3%), and bound every complex a little too weakly. The local approximation can err more for a metal's oxo ions than for other species. On seven such reactions it was within 0.04 eV of canonical CCSD(T) for four, and off by 1.0, 2.2 and 2.3 powers of ten for the rest, the last being for HMnO₄'s pKa with no outer waters, which it puts at −2.0 against the canonical −4.3 (about 50% off).", "water": "With outer waters, a water molecule's chemical potential is the step from (H₂O)₁₂ to (H₂O)₁₃, by the means of about 16 searches of each. Without them, it's that of one molecule in the continuum, at 55.34 mol/L.", "properties": "Charges, spins and Wiberg's bond orders are of ωB97M-V's orbitals in SMD, in intrinsic atomic orbitals that are built on the free atoms' Hartree–Fock orbitals. The frontier levels are that calculation's too, where the lowest empty one is often a diffuse state, and the dipole is about the centre of mass.", "tests": "Of 464 species that were searched again with twice the starts, 13 came out over 14 kJ/mol lower with outer waters, which is 2.5 powers of ten in a constant, and 13 as much higher. The largest fall was 25 kJ/mol. Of 925 searches of outer waters on ions that had several, 1 ended over 25 kJ/mol above their middle one, or the lower of two. Such a stray is left out, but wouldn't be noticed in a complex with a ligand, which nearly always has only one. In 189 reactions with no outer waters, ωB97M-V/def2-QZVPPD was 2.9 kJ/mol from the main method on average (4.2% of their free energies' mean size). In 189 reactions with no outer waters, ωB97M-V by Psi4 was 0.9 kJ/mol from the main method on average (1.3% of their free energies' mean size).", "runs": "The runs below include those on rival forms, whose warnings needn't apply to the forms that are used."}, "results": [{"model": "with 12 outer waters", "equation": "[MoO₄]²⁻ + H₃PO₄ ⇌ [MoO₃(HPO₄)]²⁻ + H₂O", "known_error": "We found too few measured constants of this sort to check it. As a rough guide, this is the check of our binding constants. Against 553 binding constants that were measured, or follow from measured constants, ωB97M-V's values with 12 outer waters were 2.5 powers of ten off on average (50% of their mean size), with a mean error of +1.8.", "scatter": "Independent searches of one solute's outer waters scatter by about 6 kJ/mol, which here is a standard deviation of about 1.3 in the value.", "log₁₀ K of exchange": {"ωB97M-V": 3.4, "PBE0-D3(BJ)": 2.0, "r²SCAN-D4": 0.8, "CCSD(T)": 4.5}, "agreement": "The 4 methods agree in sign, and span 3.7, or 109% of ωB97M-V's value. They share the structures and the model of the water, whose errors aren't in that spread."}, {"model": "with no outer waters", "equation": "[MoO₄]²⁻ + H₃PO₄ ⇌ [MoO₃(HPO₄)]²⁻ + H₂O", "known_error": "We found too few measured constants of this sort to check it. As a rough guide, this is the check of our binding constants. Against 553 binding constants that were measured, or follow from measured constants, ωB97M-V's values with no outer waters were 9.3 powers of ten off on average (185% of their mean size), with a mean error of +9.3.", "log₁₀ K of exchange": {"ωB97M-V": 9.4, "PBE0-D3(BJ)": 9.2, "r²SCAN-D4": 8.6, "LC-ωPBE-D3(BJ)": 10.1, "CCSD(T)": 10.5}, "agreement": "The 5 methods agree in sign, and span 1.9, or 20% of ωB97M-V's value. They share the structures and the model of the water, whose errors aren't in that spread.", "in_another_continuum": {"ωB97M-V in C-PCM": 11.5}}], "free_energy's_parts_kJ_per_mol": {"ωB97M-V energy in a vacuum": -228.8, "ωB97M-V SMD solvation": 163.0, "B3LYP-D4 nuclear motion, with spin and symmetry": 12.2, "total with no outer waters": -53.5, "ωB97M-V change to the model with outer waters": 34.0, "total with 12 outer waters": -19.6}, "species": [{"species": "[MoO₄]²⁻", "spin": "singlet", "coordination_number": 4, "shape": "tetrahedral", "bonds_to_the_centre": [{"donor": "O", "B3LYP-D4_lengths_Å": [1.773, 1.773, 1.773, 1.774], "ωB97M-V_bond_orders": [1.31, 1.31, 1.31, 1.31]}], "ωB97M-V_charges_e": {"Mo": 1.81, "O, on average": -0.95}, "ωB97M-V_levels_eV": {"highest filled": -9.638, "lowest empty": 1.028}, "ωB97M-V_dipole_D": 0.01, "ωB97M-V_SMD_solvation_energy_kJ_per_mol": -935.3, "CCSD_T1_diagnostic": 0.0265, "B3LYP-D4_zero_point_energy_kJ_per_mol": 28.4, "B3LYP-D4_symmetric_stretch_of_the_bonds_to_the_centre_cm⁻¹": 895, "symmetry_number": 12, "searched": {"relaxations by the learned potential": 528, "constitutions ranked by DFT": 19, "forms that DFT began to relax": 13}, "its_clusters_with_outer_waters": [{"hydrogen_bonds_given_to_the_outer_waters": 0, "hydrogen_bonds_taken_from_them": 9, "ωB97M-V_charge_on_them_e": -0.6, "B3LYP-D4_bonds_to_the_centre_Å": {"O": [1.754, 1.773, 1.779, 1.782]}, "ωB97M-V_chemical_potential_less_that_with_no_outer_waters_kJ_per_mol": -24.2}, {"hydrogen_bonds_given_to_the_outer_waters": 0, "hydrogen_bonds_taken_from_them": 8, "ωB97M-V_charge_on_them_e": -0.53, "B3LYP-D4_bonds_to_the_centre_Å": {"O": [1.768, 1.772, 1.774, 1.775]}, "ωB97M-V_chemical_potential_less_that_with_no_outer_waters_kJ_per_mol": -25.8}, {"hydrogen_bonds_given_to_the_outer_waters": 0, "hydrogen_bonds_taken_from_them": 9, "ωB97M-V_charge_on_them_e": -0.59, "B3LYP-D4_bonds_to_the_centre_Å": {"O": [1.753, 1.766, 1.784, 1.785]}, "ωB97M-V_chemical_potential_less_that_with_no_outer_waters_kJ_per_mol": -27.0}]}, {"species": "H₃PO₄", "spin": "singlet", "the_ligands'_movable_protons_are_on": {"phosphoryl O": 3}, "most_positive_proton": {"on": "O", "ωB97M-V_charge_e": 0.447, "B3LYP-D4_bond_length_Å": 0.974}, "ωB97M-V_most_negative_donor's_charge_e": -1.07, "ωB97M-V_levels_eV": {"highest filled": -11.411, "lowest empty": 0.732}, "ωB97M-V_dipole_D": 5.22, "ωB97M-V_SMD_solvation_energy_kJ_per_mol": -77.8, "CCSD_T1_diagnostic": 0.0125, "B3LYP-D4_zero_point_energy_kJ_per_mol": 125.3, "symmetry_number": 1, "searched": {"relaxations by the learned potential": 176, "constitutions ranked by DFT": 1, "forms that DFT began to relax": 5}, "its_clusters_with_outer_waters": [{"hydrogen_bonds_given_to_the_outer_waters": 3, "hydrogen_bonds_taken_from_them": 3, "ωB97M-V_charge_on_them_e": 0.23, "ωB97M-V_chemical_potential_less_that_with_no_outer_waters_kJ_per_mol": -22.8}, {"hydrogen_bonds_given_to_the_outer_waters": 3, "hydrogen_bonds_taken_from_them": 5, "ωB97M-V_charge_on_them_e": 0.2, "ωB97M-V_chemical_potential_less_that_with_no_outer_waters_kJ_per_mol": -31.6}, {"hydrogen_bonds_given_to_the_outer_waters": 3, "hydrogen_bonds_taken_from_them": 4, "ωB97M-V_charge_on_them_e": 0.23, "ωB97M-V_chemical_potential_less_that_with_no_outer_waters_kJ_per_mol": -32.0}]}, {"species": "[MoO₃(HPO₄)]²⁻", "spin": "singlet", "coordination_number": 4, "shape": "tetrahedral", "bonds_to_the_centre": [{"donor": "phosphoryl O of HPO₄", "B3LYP-D4_lengths_Å": [1.921], "ωB97M-V_bond_orders": [0.64]}, {"donor": "O", "B3LYP-D4_lengths_Å": [1.733, 1.735, 1.736], "ωB97M-V_bond_orders": [1.51, 1.5, 1.5]}], "ωB97M-V_charges_e": {"Mo": 1.87, "HPO₄": -1.49, "O, on average": -0.79}, "the_ligands'_movable_protons_are_on": {"phosphoryl O": 1}, "most_positive_proton": {"on": "O", "ωB97M-V_charge_e": 0.424, "B3LYP-D4_bond_length_Å": 0.972}, "ωB97M-V_levels_eV": {"highest filled": -9.988, "lowest empty": 0.868}, "ωB97M-V_dipole_D": 6.93, "ωB97M-V_SMD_solvation_energy_kJ_per_mol": -819.3, "CCSD_T1_diagnostic": 0.0227, "B3LYP-D4_zero_point_energy_kJ_per_mol": 93.6, "symmetry_number": 3, "searched": {"relaxations by the learned potential": 1320, "constitutions ranked by DFT": 114, "forms that DFT began to relax": 34}, "other_forms": [{"form": "[MoO₂(PO₄)(OH)(H₂O)]²⁻", "spin": "singlet", "shape": "octahedral", "donors": {"phosphoryl O of PO₄": 2, "OH": 1, "O": 2, "H₂O": 1}, "free_energy_above_it_with_no_outer_waters_kJ_per_mol": {"ωB97M-V": 14.4, "PBE0-D3(BJ)": 21.0, "r²SCAN-D4": 8.6, "LC-ωPBE-D3(BJ)": 17.6}}, {"form": "[MoO₃(HPO₄)(H₂O)]²⁻", "spin": "singlet", "shape": "octahedral", "donors": {"phosphoryl O of HPO₄": 2, "O": 3, "H₂O": 1}, "the_ligands'_movable_protons_are_on": {"phosphoryl O": 1}, "free_energy_above_it_with_no_outer_waters_kJ_per_mol": {"ωB97M-V": 17.8, "PBE0-D3(BJ)": 24.8, "r²SCAN-D4": 12.6, "LC-ωPBE-D3(BJ)": 23.3}}], "B3LYP-D4_harmonic_wavenumbers_cm⁻¹": "20 30 59 175 183 232 267 312 315 332 371 399 479 488 587 786 864 868 869 965 1005 1069 1207 3764", "B3LYP-D4_atoms_Å": "Mo 0.000 0.000 0.000; O -0.811 -0.508 -1.665; P -1.986 0.011 -2.630; O -3.050 0.686 -1.824; O -2.347 -1.115 -3.548; O -1.259 1.197 -3.469; O -1.000 -0.497 1.328; O 0.215 1.719 0.065; O 1.545 -0.782 0.119; H -0.586 0.870 -4.089", "forms_compared_with_outer_waters": {"about": "Each is from its own search, and as DFT left it. Their free energies are by ωB97M-V and B3LYP-D4's vibrations, since the learned potential's were in doubt here.", "forms": [{"form": "[MoO₃(HPO₄)]²⁻", "spin": "singlet", "shape": "tetrahedral", "donors": {"phosphoryl O of HPO₄": 1, "O": 3}, "the_ligands'_movable_protons_are_on": {"phosphoryl O": 1}, "free_energy_kJ_per_mol": 0}, {"form": "[MoO₂(PO₄)(OH)(H₂O)]²⁻", "spin": "singlet", "shape": "octahedral", "donors": {"phosphoryl O of PO₄": 2, "OH": 1, "O": 2, "H₂O": 1}, "free_energy_kJ_per_mol": 14}]}, "its_clusters_with_outer_waters": [{"hydrogen_bonds_given_to_the_outer_waters": 1, "hydrogen_bonds_taken_from_them": 10, "ωB97M-V_charge_on_them_e": -0.45, "B3LYP-D4_bonds_to_the_centre_Å": {"phosphoryl O of HPO₄": [1.899], "O": [1.731, 1.737, 1.744]}, "ωB97M-V_chemical_potential_less_that_with_no_outer_waters_kJ_per_mol": -29.5}], "the_first_cluster's_B3LYP-D4_atoms_Å": "Mo 0.000 0.000 0.000; O -0.634 -0.060 -1.789; P -1.907 -0.242 -2.743; O -2.982 0.722 -2.325; O -2.274 -1.711 -2.733; O -1.373 0.203 -4.159; O -0.831 -1.165 0.984; O -0.255 1.579 0.662; O 1.709 -0.350 0.002; H -0.809 -0.483 -4.670; O 1.770 -2.531 -3.737; H 2.186 -1.769 -3.272; H 1.104 -2.904 -3.105; O -4.837 -0.294 -0.534; H -4.345 -1.106 -0.276; H -4.246 0.097 -1.221; O -0.057 -1.563 -5.497; H 0.655 -1.913 -4.896; H -0.763 -2.250 -5.476; O -0.248 -3.574 -2.223; H -0.102 -3.643 -1.251; H -0.958 -2.906 -2.342; O -2.240 -3.212 -5.008; H -2.353 -2.670 -4.188; H -3.006 -2.998 -5.562; O -4.374 1.841 1.207; H -3.715 2.287 0.633; H -4.598 1.034 0.688; O 2.958 -0.336 -2.500; H 3.902 -0.493 -2.352; H 2.567 -0.294 -1.600; O -3.110 -2.479 -0.181; H -2.391 -2.076 0.344; H -2.831 -2.306 -1.109; O 0.242 -3.763 0.504; H 1.201 -3.542 0.520; H -0.189 -2.928 0.781; O -2.443 2.799 -0.657; H -1.659 2.487 -0.160; H -2.627 2.061 -1.294; O -1.647 4.947 -2.186; H -2.341 5.616 -2.090; H -1.951 4.190 -1.628; O 2.862 -2.827 0.386; H 2.524 -1.908 0.279; H 3.330 -2.824 1.235"}], "run_times": ["a search by a learned potential (OrbMol-v2, with a cheap continuum), with single points by B3LYP-D4 in C-PCM water in PySCF, 3 runs (3 to 14 atoms): 18 to 64 s each on 8 vCPUs (AMD EPYC).", "relaxation of the likeliest forms by B3LYP-D4 in C-PCM water, in PySCF, 4 runs (3 to 8 atoms): 17 to 136 s each on 4 vCPUs (AMD EPYC).", "a search by a learned potential (OrbMol-v2, with a cheap continuum), with single points and forces by B3LYP-D4 in C-PCM water in PySCF (14 atoms): 142 s on 8 vCPUs (AMD EPYC).", "relaxation of the likeliest forms by B3LYP-D4 in C-PCM water, in PySCF, 8 runs (11 to 16 atoms): 102 to 549 s each on 8 vCPUs (AMD EPYC, Intel Xeon).", "a search by a learned potential (OrbMol-v2, with a cheap continuum and a closed-shell stand-in for the centre), with single points by B3LYP-D4 in C-PCM water in PySCF (11 atoms): 65 s on 8 vCPUs (AMD EPYC).", "a search by a learned potential (OrbMol-v2, with a cheap continuum and a closed-shell stand-in for the centre), with single points and forces by B3LYP-D4 in C-PCM water in PySCF (14 atoms): 167 s on 8 vCPUs (AMD EPYC).", "vibrations by B3LYP-D4 in C-PCM water, in PySCF, 3 runs (3 to 8 atoms): 5 to 113 s each on 4 vCPUs (AMD EPYC).", "def2-TZVPD single points in PySCF, in four functionals in SMD water, and in ωB97M-V also in C-PCM and a vacuum, 17 runs (3 to 16 atoms): 11 to 743 s each on 4 vCPUs (AMD EPYC, Intel Xeon).", "a search for forms with more bound waters by a learned potential (OrbMol-v2, with a cheap continuum), with single points by B3LYP-D4 in C-PCM water in PySCF, 2 runs (11 to 16 atoms): 34 to 37 s each on 8 vCPUs (AMD EPYC, Intel Xeon).", "a search of outer waters by a learned potential (OrbMol-v2, with a cheap continuum), 8 runs (41 to 49 atoms): 508 to 880 s each on 32 vCPUs (AMD EPYC, Intel Xeon).", "relaxation with outer waters by B3LYP-D4 in C-PCM water, in PySCF, 13 runs (41 to 49 atoms): 554 to 2,429 s each on 16 vCPUs (AMD EPYC, Intel Xeon).", "a search of outer waters by a learned potential (OrbMol-v2, with a cheap continuum), with a closed-shell stand-in for the centre, 5 runs (41 to 49 atoms): 423 to 983 s each on 32 vCPUs (AMD EPYC, Intel Xeon).", "vibrations with outer waters by B3LYP-D4 in C-PCM water, in PySCF, 10 runs (41 to 49 atoms): 1,362 to 2,528 s each on 32 vCPUs (AMD EPYC, Intel Xeon).", "def2-TZVPD single points in PySCF, in three functionals in SMD water, 8 runs (41 to 49 atoms): 518 to 1,219 s each on 16 vCPUs (AMD EPYC, Intel Xeon).", "a search by a learned potential (OrbMol-v2, with a cheap continuum), with single points by B3LYP-D4 in C-PCM water in PySCF (19 atoms): 210 s on 16 vCPUs (AMD EPYC).", "a search by a learned potential (OrbMol-v2, with a cheap continuum), with single points and forces by B3LYP-D4 in C-PCM water in PySCF, 2 runs (19 atoms): 298 to 546 s each on 16 vCPUs (AMD EPYC, Intel Xeon).", "a search by a learned potential (OrbMol-v2, with a cheap continuum and a closed-shell stand-in for the centre), with single points by B3LYP-D4 in C-PCM water in PySCF (19 atoms): 162 s on 16 vCPUs (AMD EPYC).", "a search by a learned potential (OrbMol-v2, with a cheap continuum and a closed-shell stand-in for the centre), with single points and forces by B3LYP-D4 in C-PCM water in PySCF, 2 runs (19 atoms): 329 to 431 s each on 16 vCPUs (AMD EPYC).", "vibrations by B3LYP-D4 in C-PCM water, in PySCF, 3 runs (10 to 13 atoms): 140 to 273 s each on 16 vCPUs (AMD EPYC, Intel Xeon)."]}